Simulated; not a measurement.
{"step": "AlF* → Al* + F*", "face": "Rh(111)", "about": "Part of a network of reactions for the thermal atomic layer deposition of Rh on itself. The slab was cut from the crystal at rev-vdW-DF2's lattice (a = 3.811 Å), and is 6.6 Å thick, with its lowest 50% of atoms held. In rev-vdW-DF2's tests of this slab with Cl, CO and an adatom, a finer k-mesh than the energies' moved an energy of adsorption by up to 0.01 eV (0.6%), a wider cell (where the site was the same) by 0.04 eV (2.1%), and more held layers by 0.06 eV (3.0%), where the percentages are of those energies' mean size. The clean slab has no moment in rev-vdW-DF2, but r²SCAN+rVV10 has a magnetic state that is 3 meV an atom lower, which isn't used.", "method": "Plane-wave PAW DFT in our DFT code. rev-vdW-DF2 made the structures and vibrations, from starts that learned potentials proposed, and r²SCAN+rVV10, optB88-vdW and RPBE are single points on those structures. optB88-vdW is close kin to rev-vdW-DF2, so their agreement shows little, and RPBE has no dispersion, so it binds large fragments too weakly. A star marks what is adsorbed. Each fragment is alone in its cell on a clean face, where a film that grows is crowded and rough. Energies are electronic, with no zero-point energy unless they say so. The slab is Rh64, with its lowest 32 atoms held, in a cell of 1.01 nm² by 22.5 Å, with a dipole correction. Its k-mesh is 2×2 shifted for structures and 3×3 shifted for energies, which are extrapolated from a Gaussian smearing of 0.2 eV. Each energy had a search for lower electronic states. rev-vdW-DF2's also tested for a magnet, and the other methods have spin only where it found one. Wavenumbers are with the slab held still, so by the reduced mass the stretch of a bond to one of its atoms is too low, by up to about half where that atom is much the lighter. Reactants and products are each at their lowest found, and apart, from runs that aren't among those timed here. Free molecules and solids were relaxed in rev-vdW-DF2 too, in cells and meshes of their own, and each method has one cutoff for them and the slab. Atoms count as bonded within 1.22 times the sum of their covalent radii plus 0.1 Å, and hollows of different stacking aren't told apart.", "search": "The learned potential PET-MAD began 18 scans and 40 guesses with the bonds half made, and refined the lowest, which it also tried at 24 other places. Another learned potential climbed from 32 copies of the lowest tops. DFT tried 3 of the lowest paths, and a lower one may exist. Moves between sites and conformers are taken to be faster than the step. One calculator jumped between all these structures, which is the likely cause of any warning on its trajectory's energy.", "known_errors": ["Against 15 barriers of small molecules on Ru, Rh, Ir and NiAl, derived from measurements (three are those of functionals that match molecular beams, one of them RPBE), the mean absolute error was 0.41 eV (46% of the mean size) in rev-vdW-DF2, 0.50 (55%) in r²SCAN+rVV10, 0.35 (39%) in optB88-vdW and 0.16 (18%) in RPBE. On average rev-vdW-DF2 put the 7 from the gas 0.56 eV (77%) too low, the 5 splittings on the surface 0.29 eV (31%) too low and the 3 recombinations 0.28 eV (22%) too high. In rev-vdW-DF2, 29 differences between them of over 0.2 eV (0.87 on average) were 58% off, and 86% had the right sign. So rev-vdW-DF2 missed our pass mark (0.2 eV and 25%, with differences under 50% off and 85% right in sign). RPBE met it. Trends between faces are barely tested. No measured case had a halogen, a precursor or a large ligand, or was on Mo or a silicide.", "In all 26 whole reactions that were checked against tabulated enthalpies (of metal halides, carbonyls and RuO₄), all four methods put the way from the gaseous precursor to the film too far uphill, by a mean 1.6 to 1.9 eV a molecule (47% to 57% of the mean size). Their spread doesn't show this error, and how it's shared among the steps is unknown.", "A random 162 steps were searched again on PET-MAD alone, about three times as hard and from another seed. In rev-vdW-DF2 its top was over 0.1 eV lower (about 14% of a typical barrier) in 24, and that much higher in 11. Only 10 of the lower ones were converged saddles that lead to the products, and those were at most 0.5 eV lower.", "As a test of the program alone, VASP made r²SCAN+rVV10 single points on the same structures for 1099 steps of smaller fragments without spin. Its barriers differed from our DFT code's by a mean 0.004 eV (0.6% of their mean size), and by at most 0.03."], "outcome": "The top is a saddle that was converged on DFT's forces, with a negative curvature along its mode. DFT relaxations from its two sides gave the structures before and after it. Those could stop at 0.05 eV/Å, so either may be a shelf and no true minimum.", "top_above_the_reactants_eV": {"rev-vdW-DF2": 2.24, "r²SCAN+rVV10": 2.29, "optB88-vdW": 2.25, "RPBE": 2.46, "range": "0.22 eV, 10% of their mean size (0.05 eV without RPBE)"}, "top_above_the_free_molecule_eV": {"rev-vdW-DF2": -0.93, "r²SCAN+rVV10": -1.41, "optB88-vdW": -0.88, "RPBE": -0.32, "range": "1.09 eV, 123% of their mean size (0.53 eV without RPBE)", "signs": "agree"}, "reaction_energy_eV": {"rev-vdW-DF2": 2.13, "r²SCAN+rVV10": 2.09, "optB88-vdW": 2.15, "RPBE": 2.42, "range": "0.33 eV, 15% of their mean size (0.06 eV without RPBE)", "signs": "agree"}, "rates": {"about": "By transition-state theory, at kT/h over the highest in free energy of the top and the two sides, with no tunnelling, diffusion or count of equivalent paths. Where two fragments meet, a constant is per site, and is to be multiplied by both coverages. The adsorbate's atoms vibrate harmonically on a rigid slab, with imaginary modes and those under 50 cm⁻¹ raised to that, which understates the entropy of what is loosely bound.", "°C": [200, 300, 400], "forward": {"rev-vdW-DF2_zero_point_change_to_the_top_eV": -0.03, "rev-vdW-DF2_prefactor_over_the_top_at_300_°C_per_s": "3.5e+12", "log10_rate_constant_per_s": {"rev-vdW-DF2": [-11.0, -6.9, -4.0], "r²SCAN+rVV10": [-11.5, -7.3, -4.3], "optB88-vdW": [-11.1, -7.0, -4.0], "RPBE": [-13.4, -8.9, -5.7], "range": [2.4, 2.0, 1.7], "range_without_RPBE": [0.5, 0.4, 0.3]}}, "backward": {"rev-vdW-DF2_zero_point_change_to_the_top_eV": -0.01, "rev-vdW-DF2_prefactor_over_the_top_at_300_°C_per_s": "5.7e+12", "log10_rate_constant_per_s": {"rev-vdW-DF2": [11.7, 11.9, 12.0], "r²SCAN+rVV10": [10.7, 11.1, 11.4], "optB88-vdW": [11.8, 12.0, 12.1], "RPBE": [12.4, 12.5, 12.5], "range": [1.7, 1.4, 1.1], "range_without_RPBE": [1.1, 0.9, 0.7]}}, "from_the_gas": {"about": "Of an ideal gas that is trapped at every collision, and then either leaves or takes this step, on 15 sites a nm².", "collisions_per_site_and_s_at_10_Pa": [12000.0, 11000.0, 10000.0], "log10_chance_per_collision": {"rev-vdW-DF2": [0.0, 0.0, 0.0], "r²SCAN+rVV10": [0.0, 0.0, 0.0], "optB88-vdW": [0.0, 0.0, 0.0], "RPBE": [-0.5, -0.9, -1.1], "range": [0.5, 0.9, 1.1], "range_without_RPBE": [0.0, 0.0, 0.0]}}}, "in_rev-vdW-DF2": {"apart": {"AlF*": "Al to 3 Rh", "Al*": "Al to 3 Rh", "F*": "F to 3 Rh"}, "along_the_path": {"before": {"eV_against_the_top_on_the_structures_mesh": -2.24, "parting_Al1–F2_Å": 1.66, "bonded": "Al to 3 Rh"}, "top": {"eV_against_the_top_on_the_structures_mesh": 0.0, "parting_Al1–F2_Å": 3.69, "bonded": "Al to 3 Rh; F to 1 Rh"}, "after": {"eV_against_the_top_on_the_structures_mesh": -0.12, "parting_Al1–F2_Å": 4.17, "bonded": "Al to 3 Rh; F to 3 Rh"}}, "at_the_top": {"bonds_to_the_slab_Å": {"Al1–Rh(s)": [2.42, 2.42, 2.42], "F2–Rh(s)": [1.99]}, "bader_charge_e": 0.61, "bader_charges_e": {"Al1": 1.22, "F2": -0.61}, "work_function_eV": {"clean": 5.43, "with_it": 5.3}, "d_band_centre_of_the_bonded_atoms_when_clean_eV": -1.77, "largest_move_of_a_slab_atom_Å": 0.09, "wavenumbers_cm-1": "74i 51 164 166 297 424", "structure_Å": "Al1 0.00 0.00 1.82; F2 -3.41 1.41 1.91; Rh(s) -1.40 -0.82 0.03; Rh(s) 1.43 -0.81 0.04; Rh(s) 0.01 1.64 0.04; Rh(s) -2.71 1.57 0.05"}}, "notes": ["No barrier was sought between the gas and its adsorbed state."], "run_times": ["a search for a fragment's poses with the learned potential PET-MAD (66 atoms): 245 s on 16 vCPUs (Intel Xeon).", "a search for a step's saddles with the learned potential PET-MAD (66 atoms): 379 s on 16 vCPUs (AMD EPYC).", "rev-vdW-DF2 search for a saddle and its ends in our DFT code, with the learned potential PET-MAD choosing the steps (66 atoms): 699 s on 16 vCPUs (AMD EPYC).", "rev-vdW-DF2 relaxation of a slab in our DFT code (64 atoms): 27 s on 16 vCPUs (AMD EPYC).", "rev-vdW-DF2 single point on a slab in our DFT code, with a search for lower electronic states, 3 runs (64 to 66 atoms): 21 to 254 s each on 16 vCPUs (AMD EPYC).", "r²SCAN+rVV10 single point on a slab in our DFT code, with a search for lower electronic states, 2 runs (64 to 66 atoms): 103 to 416 s each on 16 vCPUs (AMD EPYC, Intel Xeon).", "optB88-vdW single point on a slab in our DFT code, with a search for lower electronic states, 2 runs (64 to 66 atoms): 42 to 43 s each on 16 vCPUs (AMD EPYC).", "RPBE single point on a slab in our DFT code, with a search for lower electronic states, 2 runs (64 to 66 atoms): 26 to 113 s each on 16 vCPUs (AMD EPYC, Intel Xeon).", "searches for saddles and their ends with a learned potential, and not DFT (66 atoms): 14 s on one shared H100.", "rev-vdW-DF2 force constants of an adsorbate by finite differences in our DFT code (66 atoms): 439 s on 16 vCPUs (Intel Xeon)."]}